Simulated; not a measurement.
{"formula": "Sc2W2C3", "space_group": "C2/m", "property": "plasma frequency and Fermi velocity", "method": {"name": "r²SCAN", "program": "The DFT code and BoltzTraP2 26.3.1", "known_error": "In our tests on 28 metals, its plasma frequencies missed the measured ones by 13% in the median and were mostly too high, most of all in the magnets Fe and FeSn, at 1.7 and 2.6 times the measured."}, "notes": ["BoltzTraP2 interpolated the bands from 1771 irreducible k-points. The sums over the Fermi surface are at 300 K, without spin–orbit coupling. The plasma frequency is Drude's, unscreened. All electrons are taken to have one mean free path λ, which isn't calculated. Correlations that make electrons heavier are left out."], "caution": "The crystal's structure or ground state is in some doubt; see the notes after the results.", "structure": {"cell": {"a": 11.106, "b": 3.255, "c": 5.433, "beta": 111.76}, "sites": [["Sc", "4i", 0.3792, 0, 0.6881], ["W", "4i", 0.1426, 0, 0.8529], ["C", "2a", 0, 0, 0], ["C", "4i", 0.2703, 0, 0.255]], "relaxed_in": "r²SCAN", "starting_structure": "a guess, made by putting other elements into a structure that a learned potential had relaxed, and scaling its cell"}, "values": {"plasma_frequency_eV": 2.72, "rms_fermi_velocity_1e5_m_per_s": 3.68, "resistivity_times_mean_free_path_1e-16_ohm_m2": 28.0, "lowest_plasma_frequency_eV": 2.39, "highest_plasma_frequency_eV": 3.21, "resistivity_times_mean_free_path_along_best_axis_1e-16_ohm_m2": 20.2, "resistivity_times_mean_free_path_along_worst_axis_1e-16_ohm_m2": 40.3}, "ground_state": {"method": "r²SCAN", "program": "dft", "energy_above_hull_meV_per_atom": 57, "magnetic_order": "none"}, "notes_on_the_results": {"notes": ["The plasma frequency is 3.21 eV at 13° from [10−1], 2.49 along b and 2.39 at 27° from [101], with a root mean square of 2.72. On their own k-mesh, these sums have 0.27 states per eV and atom at the Fermi level.", "The resistivity times λ is 20.2 × 10⁻¹⁶ Ω m² at 7° from [10−1], 30.3 along b and 40.3 at 28° from the normal to the ab plane, with a harmonic mean of 28.0.", "The remaining notes are on the crystal's structure and ground state.", "The crystal lies 57 meV per atom above another structure of this formula, one from OQMD in space group C2/m too but with its atoms arranged differently."]}, "run_times": {"this_property": ["r²SCAN single point with band energies, 5 runs (7 atoms, 525 k-points): from 9 s (bands at 320 k-points) to 12 s (bands at 1,771 k-points) on 16 vCPUs, summing to 54 s.", "BoltzTraP2, band interpolation and Boltzmann transport, 3 runs (7 atoms, 4 bands): from 4 s (262 irreducible k-points) to 14 s (1,771 irreducible k-points) on 4 vCPUs (AMD EPYC), summing to 23 s.", "Together these used 16 vCPU-minutes."]}}